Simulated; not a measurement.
{"formula": "CaMn2AsN", "space_group": "Cmcm", "property": "orbital make-up of the electronic states", "method": {"name": "r²SCAN, with Löwdin's projections of the states", "program": "our DFT code", "known_error": "In our tests on 61 crystals, our DFT code and VASP agreed within 0.05 eV on a centre and 1 point on a share nine times in ten, but another choice of orbitals often changes a share by 10 to 60% of itself, and typically moves a centre by 0.1 eV, or by 0.3 for an early metal's d and 0.7 for a metal's p."}, "notes": ["Our DFT code projects the states on free atoms' orbitals, made orthogonal by Löwdin's method, and our own script averages over energy, so counts and shares are approximate.", "A shell's centre is the mean energy of the middle 80% of its filled states, over all its element's atoms, and its marks are the means around their 10% and 90% points. Its count includes its share of the bonds, so a formally empty shell has one too.", "What a shell has below the lowest energy that is counted, as in the 2s bands of N, O and F, is left out, so its count can be short.", "Energies are from the valence-band top, and states are counted down to −12 eV, or −17 for As 4s. A shell may have gaps between its marks, so its centre is a mean and needn't be a level. Weight in a distant band can pull a mark far out, and the centre too.", "The shares of the highest filled and the lowest empty state are means over any states that are degenerate with them. Those within 0.3 eV can differ, since a flatter band nearby can outweigh that state.", "The rest of the states lies in shells that aren't named, such as most elements' outer s, or in no orbital, as between the atoms. Most metals' empty p shells aren't projected on, so their neighbours' counts and shares take in part of that weight.", "The empty d shell of Ca is projected on for the shares, and not for the counts.", "The d shell of Ca is wide enough to take in part of the neighbours' states, so its weight in the filled states can be too high.", "The remaining notes are on the crystal's structure and ground state.", "r²SCAN can choose the wrong magnetic order, or give one to a crystal that really has none."], "caution": "The crystal's structure or ground state is in some doubt; see the notes after the results.", "structure": {"cell": {"a": 3.763, "b": 11.662, "c": 7.257}, "sites": [["Ca", "4c", 0, 0.4666, 0.25], ["Mn", "8f", 0, 0.1573, 0.0527], ["As", "4c", 0, 0.7368, 0.25], ["N", "4a", 0, 0, 0]], "relaxed_in": "r²SCAN", "starting_structure": "a calculated one, made by putting other elements into a structure from the Materials Project or the Crystallography Open Database and relaxing it with the learned potential PET-OMat"}, "values": {"filled_shells": {"Mn 3d": {"electrons_per_atom": 5.6, "centre_eV": -2.94, "lower_mark_eV": -4.7, "upper_mark_eV": -0.9}, "As 4s": {"electrons_per_atom": 1.7, "centre_eV": -11.81, "lower_mark_eV": -12.3, "upper_mark_eV": -8.6}, "As 4p": {"electrons_per_atom": 4.4, "centre_eV": -3.76, "lower_mark_eV": -5.7, "upper_mark_eV": -0.9}, "N 2p": {"electrons_per_atom": 4.6, "centre_eV": -3.31, "lower_mark_eV": -4.9, "upper_mark_eV": -1.1}}, "shares_within_0.3_eV_of_the_valence_band_top_percent": {"Mn 3d": 57, "As 4p": 17, "N 2p": 15, "Ca 3d": 4, "the rest": 6}, "shares_within_0.3_eV_of_the_conduction_band_bottom_percent": {"Mn 3d": 62, "Ca 3d": 13, "As 4p": 3, "N 2p": 2, "the rest": 19}, "shares_of_the_highest_filled_state_percent": {"Mn 3d": 53, "N 2p": 17, "As 4p": 15, "Ca 3d": 6, "As 4s": 1, "the rest": 8}, "shares_of_the_lowest_empty_state_percent": {"Mn 3d": 70, "Ca 3d": 11, "As 4p": 3, "the rest": 16}}, "ground_state": {"method": "r²SCAN", "program": "our DFT code", "energy_above_hull_meV_per_atom": 5, "magnetic_order": "antiferromagnetic"}, "notes_on_the_results": {"notes": ["The remaining notes are on the crystal's structure and ground state.", "Without a U, the gap in r²SCAN of a compound with moments on an open d shell can be several times too narrow."]}, "run_times": {"this_property": ["Our DFT code, r²SCAN single point with density of states, 2 runs (10 atoms, 256 k-points, 2,048-point k-mesh for the density of states, spin-polarised): 85 to 94 s each on 16 vCPUs (AMD EPYC).", "Of these, the runs added for the analysis of the shells (methods run: r²SCAN) used 25 vCPU-minutes.", "Of these, the runs added for the analysis of the band edges (methods run: r²SCAN) used 23 vCPU-minutes.", "A calculation may also rest on runs that weren't added for it."]}}